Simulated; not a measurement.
{"formula": "Ti2NiIr2CuAl2", "space_group": "P-4m2", "property": "magnetic moments under pressure", "method": {"name": "r²SCAN, from cells of slightly less and more volume with the shape and atoms relaxed, at 0 K", "program": "dft", "known_error": "In our tests of r²SCAN on three strongly magnetic metals, the net moment's fall with pressure was within 12% of the measured one in two of them, but three times too small in YFe₂, and in 29 crystals whose d ln m/d ln V was 1 or more, another meta-GGA found no magnetic order in half, and typically differed by a factor of two in the rest."}, "notes": ["The values leave out spin–orbit coupling."], "caution": "The crystal's structure or ground state is in some doubt; see the notes after the results.", "values": {"log_moment_slope_with_log_volume": 0.7, "hydrostatic_bulk_modulus_GPa": 202}, "structure": {"cell": {"a": 4.263, "c": 6.045}, "sites": [["Ti", "2g", 0, 0.5, 0.2478], ["Ni", "1a", 0, 0, 0], ["Ir", "1b", 0.5, 0.5, 0], ["Ir", "1d", 0, 0, 0.5], ["Cu", "1c", 0.5, 0.5, 0.5], ["Al", "2g", 0, 0.5, 0.7507]], "relaxed_in": "r²SCAN", "starting_structure": "a calculated one from the Open Quantum Materials Database"}, "ground_state": {"method": "r²SCAN", "program": "dft", "energy_above_hull_meV_per_atom": 0, "magnetic_order": "antiferromagnetic"}, "notes_on_the_results": {"notes": ["With 2% less and more volume (steps of 0.02 in ln V), and the shape and atoms relaxed, in the same magnetic order, the pressure changes by +4.22 and −3.86 GPa, which is a bulk modulus of 202 GPa. Each 1% of volume changes a by 0.33% and c by 0.35%.", "The integral of the spin density's size, which is 0.17 μB per atom, changes by −1.42% when squeezed and by +1.37% when stretched, so d ln m/d ln V is 0.70.", "The remaining notes are on the crystal's structure and ground state.", "Only some starts reach its moments, and DFT often gives such a metal moments that the real one lacks, so this one's may not be real."]}, "run_times": {"this_property": ["r²SCAN relaxation in a fixed cell, 6 runs (16 atoms, 384 k-points, spin-polarised): from 45 s (1 step) to 2.0 min (4 steps) on 16 vCPUs (AMD EPYC), summing to 8.8 min."]}}